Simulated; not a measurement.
{"formula": "K5AmTaP4", "space_group": "Cc", "property": "Bader charges", "method": {"name": "r²SCAN+rVV10, with Bader's analysis of the density", "program": "our DFT code", "known_error": "In our tests on over 100 crystals, our DFT code's and VASP's mean charges of an element differed by 0.01 e in the median, and by about 0.3 e at most, in perchlorates, where our DFT code's match a calculation with all the electrons."}, "notes": ["A Bader charge is not an oxidation state: in a salt it's usually smaller, and in an alloy it also counts how the atoms share the space.", "Our own script averages the atoms' charges, and gives any maximum of the density on a bond between two like atoms of a non-metal or metalloid to those atoms.", "The values leave out spin–orbit coupling.", "The remaining notes are on the crystal's structure and ground state.", "Nearly all the compounds of Am from which the hull is built are copies of like elements' compounds, so a missing competing phase is likelier than usual.", "A partly filled 5f shell has several states in r²SCAN, and a calculation can end in one that is up to 0.1 eV per atom above the lowest, with another gap and another ranking of the magnetic orders. In our tests against measurement, r²SCAN bound trivalent americium too weakly, by about 0.8 eV for each Am atom, and tetravalent by 0.4. So it can make americium divalent where it really isn't.", "The ground state's moments on americium are the spins alone, without the orbital moments that spin–orbit coupling brings. In trivalent americium, the usual kind, the orbital moment cancels the spin, so americium may really have no moment.", "The ground state's two gaps alone don't show whether spin–orbit coupling has inverted the bands.", "With spin–orbit coupling a gap in r²SCAN+rVV10 is usually too narrow, unless the bands are inverted, so it needn't be nearer the real one than the gap without.", "r²SCAN+rVV10 can choose the wrong magnetic order, or give one to a crystal that really has none."], "caution": "The crystal's structure or ground state is in some doubt; see the notes after the results.", "values": {"mean_charges_e": {"K": 0.75, "Am": 1.29, "Ta": 1.52, "P": -1.63}, "mean_basin_volumes_Å3": {"K": 22.8, "Am": 26.7, "Ta": 16.4, "P": 40.8}}, "structure": {"cell": {"a": 9.989, "b": 17.496, "c": 7.543, "beta": 94.24}, "sites": [["K", "4a", 0, 0.0283, 0], ["K", "4a", 0.0063, 0.361, 0.3144], ["K", "4a", 0.2294, 0.4284, 0.7629], ["K", "4a", 0.2949, 0.0673, 0.3473], ["K", "4a", 0.296, 0.2649, 0.5012], ["Am", "4a", 0.2003, 0.2344, 0.0137], ["Ta", "4a", 0.0026, 0.1704, 0.6045], ["P", "4a", 0.0249, 0.1734, 0.2892], ["P", "4a", 0.1966, 0.1089, 0.745], ["P", "4a", 0.2964, 0.3911, 0.1706], ["P", "4a", 0.4972, 0.2015, 0.2182]], "relaxed_in": "r²SCAN+rVV10", "starting_structure": "a guess, made by putting other elements into another crystal's structure, with its cell estimated from like compounds, by learned potentials and a fit to DFT's volumes"}, "ground_state": {"method": "r²SCAN+rVV10", "program": "our DFT code", "energy_above_hull_meV_per_atom": 28, "magnetic_order": "ferromagnetic", "kind_of_order_is_decided_in_this_method": false}, "notes_on_the_results": {"notes": ["The basins leave out 3% of the cell, where the density is under 0.001 electrons per bohr³.", "The remaining notes are on the crystal's structure and ground state.", "The magnetic order is undecided, since the lowest states are too close to rank with confidence.", "In r²SCAN+rVV10, a gap as narrow as this crystal's is often half the real one, or less."]}, "run_times": {"this_property": ["Our DFT code, r²SCAN+rVV10 single point with Bader charges (22 atoms, 72 k-points, spin-polarised): 1.8 min on 16 vCPUs (Intel Xeon)."]}}